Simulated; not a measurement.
{"formula": "PdSiS3", "space_group": "C2/m", "property": "phonon spectrum", "method": {"name": "harmonic phonons by finite displacements in r²SCAN+rVV10", "program": "The DFT code for the forces and phonopy 4.13 for the interpolation, with our own scripts for the force constants and sums", "known_error": "In our tests of r²SCAN on insulators without moments, the highest optical frequency at Γ, without any longitudinal shift, was typically 1.3% from the measured one (91 crystals) and the entropy at 298 K 1.2% (62), with nine in ten within about 6 and 4%, but one soft polar mode was 30% too low."}, "notes": ["The force constants are from frozen waves at 6 distinct wavevectors, on a superlattice that is at least 6 Å across.", "The LO–TO splitting is from Born charges and ε∞ found by perturbation theory with r²SCAN.", "The optical frequencies at Γ are without the shift of the longitudinal modes.", "The sums over the modes are given whether or not the crystal survives to each temperature, and leave out anharmonicity and thermal expansion.", "An instability between the calculated wavevectors could be missed, as could a weak one to a uniform strain.", "The Debye temperature is that of a Debye spectrum with the same mean frequency, and can lie far from the usual one, which rests on the sound waves.", "The dispersion's lines are in the reciprocal axes of the conventional cell, and run from Γ up to the wave that doubles the primitive cell. A point with * is interpolated, which is least sure for the lowest branches, and can make a real mode imaginary. At ζ = 0 the longitudinal modes have their shift for that direction. On a superlattice under 10 Å across, a low mode with * can be off by half or more, as one was in our test of HfVGe.", "Wavevectors q are in the reciprocal axes of the conventional cell.", "The remaining notes are on the crystal's structure and ground state.", "The gap in r²SCAN+rVV10 is typically 20 to 30% too narrow, by our tests."], "caution": "Some of these results are doubtful; see the notes after them.", "values": {"has_imaginary_modes": false, "highest_frequency_cm-1": 584, "optical_frequencies_at_gamma_cm-1": [52, 64, 65, 84, 116, 128, 136, 162, 165, 172, 172, 291, 294, 302, 309, 314, 325, 349, 357, 377, 398, 449, 451, 512, 542, 569, 570], "highest_longitudinal_frequency_at_gamma_cm-1": 582, "frequencies_at_zone_boundary_cm-1": {"q = (0, 0, 1/2)": [21, 30, 37, 39, 56, 66, 85, 122, 133, 138, 154, 160, 163, 177, 294, 294, 302, 311, 315, 324, 350, 358, 377, 399, 448, 451, 512, 565, 567, 569], "q = (1, 0, 0)": [22, 23, 45, 52, 65, 75, 80, 122, 126, 141, 162, 163, 163, 177, 291, 293, 302, 308, 314, 325, 348, 358, 376, 394, 448, 452, 514, 554, 556, 583], "q = (1, 0, 1/2)": [24, 26, 50, 53, 65, 69, 83, 127, 128, 135, 158, 158, 167, 179, 291, 293, 302, 310, 313, 325, 349, 358, 375, 395, 448, 452, 514, 549, 561, 581], "q = (1/2, 1/2, 0)": [90, 94, 102, 114, 133, 138, 147, 172, 175, 186, 204, 205, 238, 241, 270, 275, 300, 313, 334, 347, 352, 360, 384, 394, 469, 484, 498, 505, 512, 547], "q = (1/2, 1/2, 1/2)": [91, 95, 102, 104, 136, 144, 151, 165, 177, 187, 203, 204, 239, 240, 268, 275, 302, 315, 334, 348, 351, 361, 383, 396, 469, 484, 500, 503, 513, 546]}, "dispersion_cm-1": {"(ζ, 0, 0)": {"ζ = 0": [0, 0, 0, 52, 64, 65, 84, 116, 128, 136, 162, 165, 172, 173, 291, 294, 302, 309, 314, 325, 349, 357, 377, 398, 449, 451, 512, 544, 569, 582], "ζ = 1/2*": [15, 16, 33, 50, 65, 70, 82, 121, 124, 139, 162, 163, 168, 176, 291, 294, 302, 309, 314, 325, 349, 357, 377, 396, 448, 452, 513, 547, 564, 583], "ζ = 1": [22, 23, 45, 52, 65, 75, 80, 122, 126, 141, 162, 163, 163, 177, 291, 293, 302, 308, 314, 325, 348, 358, 376, 394, 448, 452, 514, 554, 556, 583]}, "(0, ζ, 0)": {"ζ = 0": [0, 0, 0, 52, 64, 65, 84, 116, 128, 136, 162, 165, 172, 172, 291, 294, 302, 309, 314, 325, 349, 364, 377, 398, 451, 486, 512, 542, 569, 570], "ζ = 1/2*": [90, 95, 101, 114, 133, 138, 147, 171, 175, 186, 204, 205, 238, 241, 270, 275, 300, 313, 334, 347, 352, 360, 384, 394, 469, 484, 498, 506, 512, 547], "ζ = 1": [22, 23, 45, 52, 65, 75, 80, 122, 126, 141, 162, 163, 163, 177, 291, 293, 302, 308, 314, 325, 348, 358, 376, 394, 448, 452, 514, 554, 556, 583]}, "(0, 0, ζ)": {"ζ = 0": [0, 0, 0, 52, 64, 65, 84, 116, 128, 136, 162, 165, 172, 172, 293, 294, 302, 309, 314, 325, 349, 357, 378, 398, 449, 451, 512, 565, 569, 570], "ζ = 1/4*": [11, 21, 25, 49, 57, 66, 85, 124, 124, 137, 158, 164, 165, 176, 294, 294, 302, 310, 315, 324, 350, 357, 378, 398, 449, 451, 512, 566, 567, 570], "ζ = 1/2": [21, 30, 37, 39, 56, 66, 85, 122, 133, 138, 154, 160, 163, 177, 294, 294, 302, 311, 315, 324, 350, 358, 377, 399, 448, 451, 512, 565, 567, 569]}}, "density_of_states": {"bin_width_cm-1": 40, "percent_of_modes": [1, 6, 11, 13, 11, 3, 5, 13, 8, 9, 0, 3, 9, 6, 1]}, "mean_frequency_cm-1": 276, "mean_frequency_by_element_cm-1": {"Pd": 153, "Si": 380, "S": 282}, "debye_temperature_of_the_mean_frequency_K": 529, "widest_gap_cm-1": 48, "branch_groups": [{"branches": 14, "range_cm-1": [0, 252], "kinetic_energy_percent": {"S": 50, "Pd": 35, "Si": 15}}, {"branches": 8, "range_cm-1": [268, 365], "kinetic_energy_percent": {"S": 85, "Pd": 13}}, {"branches": 2, "range_cm-1": [375, 399], "kinetic_energy_percent": {"S": 97}}, {"branches": 6, "range_cm-1": [447, 584], "kinetic_energy_percent": {"Si": 62, "S": 38}}], "zero_point_energy_meV_per_atom": 51.3, "vibrational_free_energy_meV_per_atom": {"50 K": 51, "100 K": 48, "200 K": 36, "298 K": 14, "600 K": -91, "1000 K": -288}, "vibrational_entropy_J_per_K_mol_atoms": {"50 K": 2.4, "100 K": 7.4, "200 K": 17.1, "298 K": 24.9, "600 K": 40.7, "1000 K": 53.1}, "isochoric_heat_capacity_J_per_K_mol_atoms": {"50 K": 4.5, "100 K": 10.3, "200 K": 17.8, "298 K": 21.0, "600 K": 23.8, "1000 K": 24.5}, "isochoric_specific_heat_at_298_K_J_per_g_K": 0.455, "mean_on_site_force_constant_N_per_m": {"Pd": 203, "Si": 290, "S": 182}, "rms_displacement_along_one_axis_at_298_K_Å": {"Pd": 0.105, "Si": 0.109, "S": 0.114}, "rms_displacement_along_one_axis_at_0_K_Å": {"Pd": 0.039, "Si": 0.05, "S": 0.052}, "rms_displacement_by_axis_at_298_K_Å": {"Pd": {"a": 0.13, "b": 0.082, "c": 0.105}, "Si": {"a": 0.137, "b": 0.083, "c": 0.107}, "S": {"a": 0.144, "b": 0.087, "c": 0.111}}}, "structure": {"cell": {"a": 14.015, "b": 3.403, "c": 9.081, "beta": 106.8}, "sites": [["Pd", "4i", 0.1103, 0, 0.4735], ["Si", "4i", 0.4153, 0, 0.196], ["S", "4i", 0.1262, 0, 0.9548], ["S", "4i", 0.3251, 0, 0.3495], ["S", "4i", 0.4264, 0, 0.71]], "relaxed_in": "r²SCAN+rVV10", "starting_structure": "a calculated one, made by putting other elements into a structure from the Materials Project or the Crystallography Open Database and relaxing it with the learned potential PET-OMat"}, "ground_state": {"method": "r²SCAN+rVV10", "program": "dft", "energy_above_hull_meV_per_atom": 16, "magnetic_order": "none"}, "notes_on_the_results": {"notes": ["The zone's boundary is listed only where a wave doubles the cell. The softest mode there has 67% of its kinetic energy on S, 19% on Si and 14% on Pd. S moves furthest.", "The displacements are rough, since they rest on long waves that slide layers, chains or molecules past one another."]}, "run_times": {"this_property": ["r²SCAN+rVV10 single point, 83 runs: from 8 s (10 atoms, 168 k-points) to 24 s (20 atoms, 84 k-points) on 16 vCPUs (AMD EPYC), summing to 22 min.", "r²SCAN DFPT permittivity and Born charges with their ground state (10 atoms, 81 k-points, further k-points of its own for the field's response): 18 s on 16 vCPUs (AMD EPYC).", "phonopy, phonon spectrum and thermal properties from given force constants (10 atoms): 4 s on 4 vCPUs (AMD EPYC).", "phonopy, phonon density of states from given force constants (10 atoms): 3 s on 4 vCPUs (AMD EPYC).", "phonopy, phonon dispersion from given force constants (10 atoms): 2 s on 4 vCPUs (AMD EPYC).", "Together these used 5.9 vCPU-hours."]}}